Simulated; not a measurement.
{"formula": "CuPdTeO6", "space_group": "C2/c", "property": "lattice thermal conductivity", "of": {"temperature_K": 300}, "method": {"name": "the phonons' Boltzmann equation with three-phonon, four-phonon and isotope scattering but none by spins, and wave-like tunnelling between branches, on forces from r²SCAN", "program": "The DFT code, phono3py 4.13 and FourPhonon 1.3, with our own scripts for the force constants", "known_error": "In our test of r²SCAN near 300 K on 44 crystals that are bonded in three dimensions, it lay typically 13% above single crystals' measured values and 50% above polycrystals', and one in ten was off by a factor of 2. None of those was a metal or a magnet, or held hydrogen."}, "notes": ["The conductivity is a mean over directions, for the perfect lattice as it is at 0 K, whether or not that survives to this temperature.", "The force constants were fitted to the forces in 40 randomly displaced supercells, with Born charges found by perturbation theory with PBEsol+U, on the crystal as relaxed in that, with a U of 7 eV on Cu.", "The forces are those of the antiferromagnetic state that was calculated, at 0 K. Heat that the spins carry is left out, and so is their scattering of phonons. That scattering would lower the lattice's part, above all where the spins are disordered. In our test at 300 K, MnF₂, MnO and MnTe, and NiO and Fe₂O₃ with a U, came out at 0.7 to 1.4 times their measured conductivities, but Cr₂O₃ at 3.4 times.", "The strongest bonds set the cubic forces' share, which says little of a loosely held atom.", "The carriers' medians are weighted by the heat that each mode carries, and that of the free path needn't be the product of the other two. These medians follow whichever modes still carry the heat, so more scattering can raise them.", "The carriers' speed along a direction is only its part that way, and the figures that name no direction are of the mean.", "Branches are counted from the lowest at each wavevector.", "The phonons' mesh has 350 wavevectors, and a listed mode's share of the heat is that of all its equivalent wavevectors together. The modes nearest Γ also stand for the longer waves that the mesh misses, so their shares, and those of the lowest frequencies, depend on the mesh.", "Tunnelling between branches is in the conductivity, and is left out of the shares of the heat and of the medians.", "The crystal is taken as perfectly ordered, and any mixing of its elements on one kind of site, as in a solid solution, would usually lower the conductivity, and greatly if their masses differ widely.", "An element's sites are numbered in the order in which the structure lists them.", "The heat capacity and the diffusivity too are the vibrations' alone.", "Wavevectors q are in the reciprocal axes of the conventional cell.", "The values leave out spin–orbit coupling.", "The remaining notes are on the crystal's structure and ground state.", "r²SCAN binds monovalent Cu in oxides too weakly against divalent Cu and the metal, by about 0.1 eV for each Cu atom in our test against measurement. So it makes Cu₂O unstable against CuO and Cu, though the real one is stable.", "r²SCAN can choose the wrong magnetic order, or give one to a crystal that really has none."], "caution": "The crystal's structure or ground state is in some doubt; see the notes after the results.", "structure": {"cell": {"a": 5.23, "b": 8.584, "c": 9, "beta": 96.23}, "sites": [["Cu", "4a", 0, 0, 0], ["Pd", "4e", 0, 0.3267, 0.25], ["Te", "4e", 0, 0.6629, 0.25], ["O", "8f", 0.1288, 0.4984, 0.134], ["O", "8f", 0.1544, 0.1794, 0.6318], ["O", "8f", 0.1683, 0.1677, 0.1272]], "relaxed_in": "r²SCAN", "starting_structure": "a calculated one from the Alexandria database"}, "values": {"conductivity_W_per_m_K": 11, "conductivity_by_axis_W_per_m_K": {"a": 13, "b": 14, "c": 6.1}, "principal_conductivities_W_per_m_K": [5.6, 14, 14], "isotopically_pure_conductivity_W_per_m_K": 11, "conductivity_in_100_nm_grains_W_per_m_K": 7.0, "conductivity_by_axis_within_one_100_nm_grain_W_per_m_K": {"a": 8.1, "b": 8.5, "c": 4.0}, "frequency_below_which_heat_is_carried_in_100_nm_grains_cm-1": {"50%": 88, "90%": 234}, "percent_of_heat_by_the_lowest_three_branches_in_100_nm_grains": 46, "lattice_thermal_diffusivity_mm2_per_s": 4.1, "isochoric_heat_capacity_MJ_per_m3_K": 2.72, "heat_carriers": {"median_free_path_nm": 43, "median_speed_km_per_s": 3.2, "median_lifetime_ps": 13, "percent_of_heat_capacity_that_carries_half_the_heat": 1.3}, "heat_carriers_along_the_best_direction": {"median_speed_km_per_s": 2.6, "median_lifetime_ps": 13, "percent_of_heat_capacity_that_carries_half_the_heat": 0.77}, "heat_carriers_along_the_worst_direction": {"median_speed_km_per_s": 1.6, "median_lifetime_ps": 14, "percent_of_heat_capacity_that_carries_half_the_heat": 0.69}, "frequency_below_which_heat_is_carried_cm-1": {"50%": 74, "90%": 188}, "percent_of_heat_by_frequency_cm-1": {"0 to 50": 25, "50 to 100": 45, "100 to 150": 14, "150 to 200": 7, "200 to 250": 4, "250 to 300": 2, "over 300": 3}, "percent_of_heat_by_branch": {"1": 15, "2": 27, "3": 18, "4": 9, "5": 7, "6": 2, "7 to 54": 23}, "modes_that_carry_the_most_heat": [{"branch": 2, "at": "q = (0, 1/5, 0)", "equivalent_wavevectors": 2, "frequency_cm-1": 27, "speed_km_per_s": 3.3, "lifetime_ps": 180, "percent_of_heat": 3.8}, {"branch": 3, "at": "q = (0, 1/5, 0)", "equivalent_wavevectors": 2, "frequency_cm-1": 55, "speed_km_per_s": 7.0, "lifetime_ps": 40, "percent_of_heat": 3.7}, {"branch": 2, "at": "q = (1/7, 1/5, 0)", "equivalent_wavevectors": 4, "frequency_cm-1": 46, "speed_km_per_s": 3.7, "lifetime_ps": 59, "percent_of_heat": 3.0}, {"branch": 2, "at": "q = (0, 1/5, 1/5)", "equivalent_wavevectors": 4, "frequency_cm-1": 38, "speed_km_per_s": 4.1, "lifetime_ps": 41, "percent_of_heat": 2.3}, {"branch": 2, "at": "q = (1/7, 0, 0)", "equivalent_wavevectors": 2, "frequency_cm-1": 32, "speed_km_per_s": 3.5, "lifetime_ps": 77, "percent_of_heat": 2.2}, {"branch": 3, "at": "q = (0, 0, 1/5)", "equivalent_wavevectors": 2, "frequency_cm-1": 39, "speed_km_per_s": 5.4, "lifetime_ps": 36, "percent_of_heat": 1.9}, {"branch": 3, "at": "q = (1/7, 0, 0)", "equivalent_wavevectors": 2, "frequency_cm-1": 61, "speed_km_per_s": 6.0, "lifetime_ps": 21, "percent_of_heat": 1.8}, {"branch": 3, "at": "q = (1/7, 0, −1/5)", "equivalent_wavevectors": 2, "frequency_cm-1": 53, "speed_km_per_s": 5.7, "lifetime_ps": 27, "percent_of_heat": 1.8}], "heat_capacity_weighted_anharmonic_linewidth_percent_of_frequency": 0.93, "cubic_forces_at_classical_thermal_displacements_percent_of_harmonic": 13, "four_phonon_percent_of_heat_carrying_phonons_scattering": 12, "tunnelling_percent_of_conductivity": 3}, "ground_state": {"method": "r²SCAN", "program": "dft", "energy_above_hull_meV_per_atom": 12, "magnetic_order": "antiferromagnetic", "kind_of_order_is_decided_in_this_method": false}, "notes_on_the_results": {"notes": ["The direction of the lowest principal value lies 14° from c.", "The conductivity would be 18% higher without four-phonon scattering, and 2% lower in the relaxation-time approximation.", "Our own correction for the longest sound waves, which phono3py's mesh samples poorly, gives 13% of the conductivity.", "The grains' walls are taken to scatter every phonon. The conductivity in grains includes 0.29 W/(m K) of tunnelling, which was calculated again with the walls' scattering added to the modes' widths. The values by axis within one grain include tunnelling.", "By the fitted force constants, the lowest optical mode at Γ is 61 cm⁻¹, moving the atoms mostly along a, with 40% of its kinetic energy on Te, 33% on Pd and 27% on O (13% on O1); and the lowest mode of the waves that double the cell, at q = (0, 0, 1/2), is 35 cm⁻¹, with 36% of its kinetic energy on Te, 28% on Pd, 25% on O and 11% on Cu. Under 40 cm⁻¹ the fit can be off by tens of cm⁻¹, and can hide a weak instability. A mode can be low because its atoms are heavy, so these shares needn't show which atom is held most loosely.", "A separate calculation of its harmonic spectrum, by frozen waves, found no imaginary mode at its own wavevectors.", "The remaining notes are on the crystal's structure and ground state.", "The crystal's relaxation began in space group P-31c with 18 atoms in the primitive cell, and didn't keep that symmetry.", "Against the structure on which the magnetic orders were first compared, the lowest one's relaxation strains the crystal by up to 7.6% and shifts atoms by up to 0.14 Å.", "Without a U, the gap in r²SCAN of a compound with moments on an open d shell can be several times too narrow."]}, "run_times": {"this_property": ["Drawing of randomly displaced supercells: 3 s on 4 vCPUs (Intel Xeon).", "r²SCAN single point, 44 runs (spin-polarised): from 45 s (144 atoms, 4 k-points) to 4.2 min (108 atoms, 18 k-points) on 16 vCPUs, summing to 65 min.", "PBEsol+U single point, 5 runs (spin-polarised): from 16 s (36 atoms, 24 k-points) to 56 s (36 atoms, 128 k-points) on 16 vCPUs (AMD EPYC), summing to 2.7 min.", "PBEsol+U search for the lowest filling of the orbitals (36 atoms, 12 k-points, spin-polarised, light settings): 2.3 min on 4 vCPUs (AMD EPYC).", "PBEsol+U relaxation (36 atoms, 54 k-points, spin-polarised, 6 steps): 36 s on 16 vCPUs (AMD EPYC).", "PBEsol+U single point with band energies, 3 runs (18 atoms, 196 k-points, spin-polarised): from 21 s (bands at 34 k-points) to 44 s (bands at 369 k-points) on 16 vCPUs (AMD EPYC), summing to 88 s.", "PBEsol+U DFPT permittivity and Born charges with their ground state (18 atoms, 196 k-points, further k-points of its own for the field's response, spin-polarised): 2.6 min on 16 vCPUs (AMD EPYC).", "phono3py and FourPhonon, phonon Boltzmann transport with three-phonon scattering and randomly sampled four-phonon processes, after a fit of force constants to given forces (18 atoms, 350 three-phonon q-points): 4.7 min on 16 vCPUs (AMD EPYC).", "Together these used 21 vCPU-hours."]}}